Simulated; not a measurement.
{"formula": "BaAgCuS2", "space_group": "Cmme", "property": "effective masses", "method": {"name": "r²SCAN without spin–orbit coupling or phonons, as the bare bands' conductivity masses, averaged over each edge's carriers at 300 K", "program": "The DFT code and BoltzTraP2 26.3.1", "known_error": "In our tests against HSE06 with spin–orbit coupling, r²SCAN's mean masses were 8% off for the electrons of 12 semiconductors and 13% off for the holes of nine, which were mostly too light."}, "notes": ["A carrier's mass is the harmonic mean over directions.", "The distance to the next band is the least at one k-point, among the states within 0.1 eV of the edge.", "Coordinates of k are in the reciprocal axes of the conventional cell.", "The remaining notes are on the crystal's structure and ground state.", "r²SCAN puts Cu's and Ag's filled d levels too high, so such a compound's gap is typically 0.6 to 1.1 eV too narrow, and can close."], "values": {"electron_mass_mₑ": 0.57, "electron_masses_by_direction_mₑ": {"along c": 0.35, "along a": 0.42, "along b": 16}, "electron_density_of_states_mass_mₑ": 1.2, "effective_density_of_conduction_states_at_300_K_per_cm3": 3.2e+19, "conduction_bottom_at": "zone-boundary point k = (0, 1, 0)", "distance_to_the_next_conduction_band_eV": 0.48, "hole_mass_mₑ": 0.76, "hole_masses_by_direction_mₑ": {"along b": 0.58, "along a": 0.63, "along c": 1.6}, "hole_density_of_states_mass_mₑ": 0.81, "effective_density_of_valence_states_at_300_K_per_cm3": 1.8e+19, "valence_top_at": "zone-boundary point k = (0, 0, 0.5)", "distance_to_the_next_valence_band_eV": 0.73}, "structure": {"cell": {"a": 5.902, "b": 13.689, "c": 5.451}, "sites": [["Ag", "4a", 0.25, 0, 0], ["Ba", "4g", 0, 0.25, 0.2448], ["Cu", "4d", 0, 0, 0.5], ["S", "8m", 0, 0.1258, 0.741]], "relaxed_in": "r²SCAN", "starting_structure": "a calculated one from the Alexandria database"}, "ground_state": {"method": "r²SCAN", "program": "dft", "energy_above_hull_meV_per_atom": 37, "magnetic_order": "none"}, "run_times": {"this_property": ["r²SCAN single point with band energies (10 atoms, 48 k-points, bands at 50 k-points): 22 s on 4 vCPUs (AMD EPYC).", "r²SCAN single point with band energies, 5 runs (10 atoms, 48 k-points): from 11 s (bands at 222 k-points) to 18 s (bands at 320 k-points) on 16 vCPUs (AMD EPYC), summing to 73 s.", "BoltzTraP2, band interpolation and Boltzmann transport (10 atoms, 3 bands, 727 irreducible k-points): 18 s on 4 vCPUs (Intel Xeon).", "Together these used 22 vCPU-minutes."]}}